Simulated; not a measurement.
{"material": "amorphous As₂₉Se₄₄Te₂₇", "family": "infrared chalcogenide glasses", "design": {"base": "Se", "second": "As", "second_percent": 29, "third": "Te", "third_percent": 27, "fourth": null, "fourth_percent": 0}, "nominal_atomic_percent": {"As": 29.0, "Se": 44.0, "Te": 27.0}, "method": "One cell of this glass, which learned potentials quenched from the melt and DFT then relaxed. One cell's values scatter about the glass's. The melts were cooled under a load, which was chosen to bring six trial glasses near their measured densities. So fast a quench leaves more disorder than a real glass has, and the composition may really crystallise or unmix. VASP then calculated the cells in r²SCAN+rVV10 at one k-point, without spin. A cell counts as relaxed if no force is over 0.15 eV/Å. A learned potential proposes how the ions follow a strain or a field, and directions in which it slides are pinned. That can leave one cell's modulus a fifth too high. The moduli are Voigt's averages, an upper bound. Neighbours are counted within 0.4 Å of the sum of their covalent radii but not across four-membered rings, and their means are over the atoms. The mean bond length averages each kind of bond's median. The formation energy is from the elements' crystals and molecules, whose runs had their own cutoff and k-meshes, with no correction. The electrons' responses are plain r²SCAN's. The spectrum is of independent electrons on a finer mesh, with the empty bands raised by HSE06's shift. Tauc's line is fitted where α is 100,000 to 400,000 per cm. The index is at 1550 nm, from that spectrum alone. The index leaves out the defects' absorption, below the Tauc gap or under 0.25 eV in r²SCAN. A nearly gapless cell's index can be a fifth from the others'.", "check_against_measurements": {"summary": "Against measurements on chalcogenide films and glasses, this method's mean error, and its root-mean-square error in a change, were: density 3% low and 4% (32 cases, and 1 with no value); Young's modulus 14% low and 20% (32 cases); index 7% high and 11% (18 cases); dielectric constant κ 4% high and 24% (8 cases, and 2 with no value); Tauc gap 22% low and 29% (27 cases). Over amorphous materials of all sorts, they were 1% high and 2% for 50 bond lengths, and 1% high and 13% for 53 coordination numbers. Between like materials the Tauc gap did no better than predicting no change. There were too few cases to judge dielectric constant κ. No formation energy or thermal conductivity was compared.", "properties": {"density": {"bar": "met", "least_change_taken_as_resolved": "10%"}, "Young's modulus": {"bar": "missed, with an error in a change of 20%, against a bar of 13% and 44% for predicting no change", "least_change_taken_as_resolved": "22%"}, "refractive index": {"bar": "missed, with an error in a change of 11%, against a bar of 3.5% and 22% for predicting no change", "least_change_taken_as_resolved": "13%"}, "mean bond length": {"bar": "missed, with an error in a change of 2.7% among films, against a bar of 2% and 22% for predicting no change", "least_change_taken_as_resolved": "4%"}, "mean coordination number": {"bar": "missed, with an error in a change of 13% (15% among films), against a bar of 10% and 69% for predicting no change", "least_change_taken_as_resolved": "17%"}}, "failed": {"Tauc gap, between like materials": "an error in a change of 29%, against a bar of 9% and 24% for predicting no change"}}, "atoms_in_the_cell": {"As": 30, "Se": 45, "Te": 28}, "density_g_per_cm3": 4.865, "youngs_modulus_gpa": 16.688, "mean_coordination": 2.33, "mean_bond_length_angstrom": 2.522, "formation_energy_ev_per_atom": 0.03, "bulk_modulus_gpa": 13.66, "shear_modulus_gpa": 6.436, "failures": [], "structure_from_the_learned_potential": {"cubic_cell_side_angstrom": 14.717, "positions_angstrom": {"As": [[14.167, 0.012, 1.896], [2.887, 14.028, 12.023], [12.447, 12.509, 3.846], [12.147, 2.181, 5.057], [4.762, 2.096, 0.309], [14.381, 10.882, 6.53], [6.169, 10.847, 13.129], [9.242, 5.819, 5.533], [6.618, 12.051, 3.075], [6.273, 1.571, 3.555], [3.218, 11.129, 7.431], [0.945, 3.208, 5.574], [9.479, 11.81, 5.576], [13.734, 9.565, 2.561], [11.144, 9.892, 12.414], [0.845, 3.632, 1.184], [14.312, 6.986, 0.4], [1.194, 11.12, 13.252], [5.237, 9.324, 1.373], [9.212, 10.133, 10.952], [7.203, 14.237, 13.714], [4.66, 3.572, 6.334], [6.093, 5.815, 8.761], [6.303, 6.539, 3.736], [7.573, 3.19, 10.945], [11.113, 8.619, 4.98], [12.664, 11.544, 11.347], [12.317, 12.779, 13.5], [8.824, 6.593, 11.178], [5.291, 3.873, 10.083]], "Se": [[5.951, 7.341, 0.205], [7.926, 9.18, 12.765], [5.155, 9.903, 6.61], [11.022, 6.813, 6.747], [2.842, 11.591, 2.308], [13.756, 5.069, 1.754], [6.685, 3.455, 4.995], [2.158, 1.182, 10.716], [1.701, 9.601, 6.309], [7.666, 6.62, 1.728], [1.563, 3.437, 7.935], [6.519, 7.165, 10.687], [5.582, 1.12, 12.9], [0.913, 12.713, 11.471], [1.043, 8.309, 1.802], [9.91, 8.164, 9.702], [4.694, 8.325, 3.463], [10.435, 11.4, 14.126], [13.325, 9.845, 8.422], [13.525, 3.985, 12.663], [10.493, 10.037, 6.83], [13.146, 4.121, 5.837], [9.304, 0.305, 12.729], [14.292, 2.002, 3.177], [11.835, 14.141, 2.118], [8.338, 13.441, 2.194], [4.256, 4.226, 14.097], [6.965, 12.707, 11.841], [9.619, 1.263, 8.719], [5.458, 2.237, 8.301], [14.7, 9.227, 12.216], [7.754, 7.72, 5.279], [11.278, 13.386, 5.809], [7.549, 4.292, 13.13], [6.877, 2.617, 1.463], [11.028, 10.786, 3.109], [14.668, 14.67, 6.028], [7.438, 10.185, 1.795], [13.52, 8.429, 4.762], [8.985, 4.749, 9.642], [13.007, 5.37, 9.053], [12.358, 8.258, 1.108], [14.111, 11.69, 0.035], [3.553, 12.975, 5.82], [4.582, 13.291, 9.415]], "Te": [[2.973, 4.851, 2.324], [11.123, 13.131, 9.928], [4.191, 10.211, 11.468], [0.706, 9.004, 9.773], [9.688, 2.472, 6.43], [7.956, 12.772, 7.601], [0.76, 5.814, 8.401], [3.344, 1.74, 5.099], [14.131, 0.943, 14.102], [8.618, 0.314, 4.25], [10.053, 4.203, 13.61], [10.518, 5.822, 3.177], [1.778, 5.591, 4.682], [2.977, 0.14, 8.438], [3.565, 8.064, 13.095], [6.889, 10.403, 8.423], [4.715, 13.094, 1.507], [3.833, 7.199, 8.624], [12.858, 6.115, 11.468], [1.6, 13.054, 4.189], [11.212, 2.409, 10.356], [2.09, 0.29, 14.38], [10.312, 1.639, 14.649], [13.064, 0.355, 10.256], [1.523, 4.214, 13.299], [0.378, 13.145, 7.989], [2.59, 6.366, 11.01], [10.309, 3.098, 3.216]]}}, "structure_relaxed_by_dft": {"cubic_cell_side_angstrom": 14.736, "positions_angstrom": {"As": [[14.293, 14.512, 1.589], [2.936, 13.801, 11.935], [12.329, 12.634, 3.735], [12.289, 2.167, 5.023], [4.638, 2.085, 0.384], [14.454, 10.683, 6.486], [6.147, 10.884, 13.142], [9.322, 5.877, 5.719], [6.531, 12.089, 3.129], [6.365, 1.932, 3.583], [3.151, 11.168, 7.439], [1.004, 3.272, 5.41], [9.31, 11.635, 5.606], [13.718, 9.717, 2.699], [11.077, 9.832, 12.454], [0.76, 3.889, 1.17], [14.336, 7.172, 0.511], [1.137, 10.99, 13.286], [5.261, 9.305, 1.374], [9.205, 10.185, 10.96], [7.166, 14.193, 13.799], [4.799, 3.589, 6.375], [6.151, 5.768, 8.645], [6.242, 6.684, 3.987], [7.584, 3.26, 10.85], [11.154, 8.683, 5.235], [12.634, 11.523, 11.445], [12.196, 12.724, 13.591], [8.907, 6.659, 11.024], [5.291, 3.85, 9.981]], "Se": [[6.047, 7.23, 0.417], [7.839, 9.167, 12.691], [5.142, 9.921, 6.758], [11.122, 6.893, 6.913], [2.821, 11.641, 2.281], [13.688, 5.211, 1.854], [6.957, 3.631, 5.164], [2.217, 0.996, 10.682], [1.783, 9.516, 6.243], [7.702, 6.736, 2.048], [1.704, 3.306, 7.739], [6.574, 7.215, 10.501], [5.64, 1.199, 13.055], [0.91, 12.521, 11.439], [1.027, 8.442, 1.912], [9.914, 8.316, 9.562], [4.678, 8.506, 3.554], [10.301, 11.327, 14.165], [13.481, 9.866, 8.542], [13.23, 3.885, 12.821], [10.911, 10.445, 6.914], [13.445, 4.116, 5.695], [9.274, 0.234, 12.884], [0.441, 1.879, 2.544], [11.917, 14.362, 2.048], [8.339, 13.484, 2.364], [3.874, 4.12, 14.135], [6.89, 12.755, 11.862], [9.786, 1.229, 8.691], [5.536, 2.175, 8.218], [14.644, 9.086, 12.236], [7.799, 7.766, 5.549], [10.735, 13.602, 5.5], [7.364, 4.509, 12.92], [6.462, 3.227, 1.563], [11.031, 10.852, 3.032], [14.529, 14.591, 6.096], [7.424, 10.279, 1.822], [13.537, 8.457, 4.849], [9.022, 4.785, 9.502], [13.138, 4.978, 9.088], [12.356, 8.41, 1.215], [14.056, 11.618, 0.051], [3.486, 12.992, 5.786], [4.574, 13.141, 9.138]], "Te": [[2.969, 4.926, 2.168], [11.169, 13.14, 9.966], [4.133, 10.257, 11.558], [0.761, 8.758, 9.863], [10.074, 2.535, 6.478], [7.903, 12.783, 7.576], [0.872, 5.641, 8.522], [3.929, 1.737, 4.685], [14.176, 0.554, 13.81], [8.728, 0.316, 4.369], [9.768, 4.284, 13.707], [10.691, 5.923, 3.405], [1.862, 5.642, 4.655], [2.849, 14.713, 8.345], [3.633, 8.084, 13.195], [6.862, 10.455, 8.561], [4.678, 13.206, 1.559], [3.862, 7.151, 8.692], [12.774, 5.94, 11.383], [1.534, 13.021, 4.152], [11.162, 2.361, 10.526], [2.155, 0.172, 14.221], [9.945, 1.745, 0.084], [13.086, 0.392, 10.372], [1.174, 3.975, 13.226], [0.322, 13.078, 8.007], [2.678, 6.382, 11.118], [10.493, 3.229, 3.237]]}}, "run_times": ["melt and quench on a learned NEP in LAMMPS, and an anneal on PET-MAD-S 1.6, 6 runs (97 to 103 atoms): 964 to 1,048 s each on 4 vCPUs (AMD EPYC).", "r²SCAN+rVV10 relaxation in VASP, 6 runs (97 to 103 atoms): 1,009 to 3,220 s each on 16 vCPUs (AMD EPYC).", "r²SCAN response to a field in VASP, 2 runs (97 to 103 atoms): 2,682 to 3,964 s each on 16 vCPUs (AMD EPYC).", "r²SCAN+rVV10 force constants in VASP, 2 runs (97 to 103 atoms): 658 to 696 s each on 16 vCPUs (AMD EPYC).", "r²SCAN+rVV10 elastic constants in VASP, 6 runs (97 to 103 atoms): 920 to 1,542 s each on 16 vCPUs (AMD EPYC, Intel Xeon).", "HSE06 levels in VASP, 4 runs (97 to 103 atoms): 161 to 224 s each on 16 vCPUs (AMD EPYC, Intel Xeon).", "r²SCAN optical spectrum in VASP, 4 runs (97 to 103 atoms): 492 to 1,169 s each on 16 vCPUs (AMD EPYC).", "r²SCAN response to a field in VASP, with no result, 2 runs: 104 to 169 s each on 16 vCPUs (AMD EPYC)."]}